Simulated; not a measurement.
{"formula": "K2LiCoF6", "space_group": "Immm", "property": "effective masses", "method": {"name": "r²SCAN+U without spin–orbit coupling or phonons, as the bare bands' conductivity masses, averaged over each edge's carriers at 300 K", "program": "The DFT code and BoltzTraP2 26.3.1"}, "notes": ["A carrier's mass is the harmonic mean over directions.", "The distance to the next band is the least at one k-point, among the states within 0.1 eV of the edge.", "The moments are held in their order, which a real crystal may have lost at 300 K. Another order, even of nearly the same energy, can halve or double a heavy mass.", "Values are capped at 50 mₑ. A heavier mass is only rough, and the interpolation's noise can make it far too light.", "These masses can depend strongly on the U, and with the same U two codes differed by a quarter in one of our tests. Real carriers in such a crystal may hop as small polarons, which are left out.", "The remaining notes are on the crystal's structure and ground state.", "In our tests on five chlorides and bromides, the gap in r²SCAN with a U was up to 1.5 eV too narrow. We have tested no fluoride, whose gap may be several eV too narrow.", "r²SCAN+U can choose the wrong magnetic order, or give one to a crystal that really has none.", "With a U, an order of the d orbitals can distort a crystal far more than it really does."], "caution": "Some of these results are doubtful; see the notes after them.", "values": {"electron_mass_mₑ": 17, "electron_masses_by_direction_mₑ": {"along a": 6.5, "along b": "over 50", "along c": "over 50"}, "electron_density_of_states_mass_mₑ": 14, "effective_density_of_conduction_states_at_300_K_per_cm3": 1.2e+21, "distance_to_the_next_conduction_band_of_its_spin_eV": 0.16, "hole_mass_mₑ": 25, "hole_masses_by_direction_mₑ": {"along a": 11, "along b": "over 50", "along c": "over 50"}, "hole_density_of_states_mass_mₑ": 17, "effective_density_of_valence_states_at_300_K_per_cm3": 1.8e+21, "distance_to_the_next_valence_band_of_its_spin_eV": 0.03}, "structure": {"cell": {"a": 5.573, "b": 5.639, "c": 7.98}, "sites": [["K", "4i", 0, 0, 0.2506], ["Li", "2b", 0, 0.5, 0.5], ["Co", "2d", 0.5, 0, 0.5], ["F", "4j", 0.5, 0, 0.256], ["F", "8n", 0.2389, 0.2575, 0]], "relaxed_in": "r²SCAN+U (U = 2.3 eV on Co)", "starting_structure": "a calculated one from the Materials Project"}, "ground_state": {"method": "r²SCAN+U", "program": "dft", "energy_above_hull_meV_per_atom": 0, "magnetic_order": "antiferromagnetic"}, "notes_on_the_results": {"notes": ["Electrons: 6.50 mₑ along a, 52 along b and 510 along c, with a harmonic mean of 17.1. Their density-of-states mass, with all bands and valleys, is 13.5 mₑ. At the edge's own wavevector, the next band of its spin lies 0.27 eV higher. Among the states within 0.1 eV of the edge, that vertical distance falls to about 0.16 eV.", "Holes: 10.7 mₑ along a, 57 along b and 95 along c, with a harmonic mean of 24.7. Their density-of-states mass, with all bands and valleys, is 17.3 mₑ. At the edge's own wavevector, the next band of its spin lies 0.15 eV lower. Among the states within 0.1 eV of the edge, that vertical distance falls to about 0.03 eV.", "The magnetic cell is twice as large as the crystal's primitive cell. That folds the bands, so the next band can be the same one, brought from another wavevector.", "The remaining notes are on the crystal's structure and ground state.", "The crystal's structure is within 0.1 Å of space group Fm-3m.", "The crystal's relaxation began in space group Fm-3m with 10 atoms in the primitive cell, and didn't keep that symmetry."], "on_the_method": {"known_error": "We have no test on magnets or on bands as narrow as its electrons' and holes', whose masses depend strongly on the functional and the U, and whose real carriers often hop as small polarons."}}, "run_times": {"this_property": ["r²SCAN+U single point with band energies, 6 runs (20 atoms, 150 k-points, spin-polarised): from 15 s (bands at 1 k-point) to 2.2 min (bands at 320 k-points) on 16 vCPUs (Intel Xeon), summing to 4.6 min.", "BoltzTraP2, band interpolation and Boltzmann transport (20 atoms, 10 bands, 240 irreducible k-points): 6 s on 4 vCPUs (Intel Xeon).", "Together these used 74 vCPU-minutes."]}}